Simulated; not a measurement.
{"formula": "Rb2CaCd2S4", "space_group": "C2/m", "property": "electric field gradients and quadrupole couplings", "method": {"name": "r²SCAN+rVV10", "program": "dft", "known_error": "In our tests on 74 crystals, 83 quadrupole couplings of various elements lay typically 10% from the measured ones, and within 25% four times in five, though small ones can be far off."}, "notes": ["The gradients are for atoms at rest. Vzz is the tensor's principal value of largest size. A coupling is the size of eQVzz/h, for the isotope's tabulated quadrupole moment Q (Stone, IAEA, INDC(NDS)-0833, 2021). A site's number counts its element's sites in the structure's order.", "The remaining notes are on the crystal's structure and ground state.", "The gap in r²SCAN+rVV10 is typically 20 to 30% too narrow, by our tests."], "values": {"sites": {"Rb": {"Vzz_1e21_V_per_m2": -1.31, "asymmetry": 0.11, "Vzz_axis": "at 52° to its shortest bond (to S)", "isotope": "87Rb", "quadrupole_coupling_size_MHz": 4.22, "highest_NQR_line_MHz": 2.12}, "Ca": {"Vzz_1e21_V_per_m2": 4.01, "asymmetry": 0.25, "isotope": "43Ca", "quadrupole_coupling_size_MHz": 3.96, "highest_NQR_line_MHz": 0.843}, "Cd": {"Vzz_1e21_V_per_m2": -7.69, "asymmetry": 0.71}, "S1": {"Vzz_1e21_V_per_m2": -3.56, "asymmetry": 0.39, "isotope": "33S", "quadrupole_coupling_size_MHz": 5.97, "highest_NQR_line_MHz": 3.06}, "S2": {"Vzz_1e21_V_per_m2": 9.06, "asymmetry": 0.15, "isotope": "33S", "quadrupole_coupling_size_MHz": 15.2, "highest_NQR_line_MHz": 7.63}}}, "structure": {"cell": {"a": 15.725, "b": 4.163, "c": 7.796, "beta": 108.69}, "sites": [["Rb", "4i", 0.1239, 0, 0.5432], ["Ca", "2a", 0, 0, 0], ["Cd", "4i", 0.3312, 0, 0.0198], ["S", "4i", 0.206, 0, 0.1838], ["S", "4i", 0.4845, 0, 0.2349]], "relaxed_in": "r²SCAN+rVV10", "starting_structure": "a calculated one from the Alexandria database"}, "ground_state": {"method": "r²SCAN+rVV10", "program": "dft", "energy_above_hull_meV_per_atom": 16, "magnetic_order": "none"}, "run_times": {"this_property": ["r²SCAN+rVV10 single point with electric field gradients (9 atoms, 160 k-points): 21 s on 4 vCPUs (Intel Xeon)."]}}